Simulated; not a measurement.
{"formula": "CsNaHfO3", "space_group": "Cmcm", "property": "lattice thermal conductivity", "of": {"temperature_K": 300}, "method": {"name": "the phonons' Boltzmann equation with three-phonon, four-phonon and isotope scattering, and wave-like tunnelling between branches, on forces from r²SCAN", "program": "The DFT code, phono3py 4.13 and FourPhonon 1.3, with our own scripts for the force constants", "known_error": "In our test of r²SCAN near 300 K on 44 crystals that are bonded in three dimensions, it lay typically 13% above single crystals' measured values and 50% above polycrystals', and one in ten was off by a factor of 2."}, "notes": ["The crystal is taken as perfectly ordered, and any mixing of its elements on one kind of site, as in a solid solution, would usually lower the conductivity, and greatly if their masses differ widely.", "The conductivity is a mean over directions, for the perfect lattice as it is at 0 K, whether or not that survives to this temperature.", "The force constants were fitted to the forces in 118 randomly displaced supercells, with Born charges found by perturbation theory with r²SCAN.", "The strongest bonds set the cubic forces' share, which says little of a loosely held atom.", "The carriers' medians are weighted by the heat that each mode carries, and that of the free path needn't be the product of the other two. These medians follow whichever modes still carry the heat, so more scattering can raise them.", "The carriers' speed along a direction is only its part that way, and the figures that name no direction are of the mean.", "Branches are counted from the lowest at each wavevector.", "The phonons' mesh has 810 wavevectors, and a listed mode's share of the heat is that of all its equivalent wavevectors together. The modes nearest Γ also stand for the longer waves that the mesh misses, so their shares, and those of the lowest frequencies, depend on the mesh.", "Tunnelling between branches is in the conductivity, and is left out of the shares of the heat and of the medians.", "An element's sites are numbered in the order in which the structure lists them.", "Wavevectors q are in the reciprocal axes of the conventional cell.", "The values leave out spin–orbit coupling.", "The remaining notes are on the crystal's structure and ground state.", "The gap in r²SCAN is typically 20 to 30% too narrow, by our tests."], "values": {"conductivity_W_per_m_K": 4.0, "conductivity_by_axis_W_per_m_K": {"a": 3.6, "b": 2.3, "c": 6.2}, "isotopically_pure_conductivity_W_per_m_K": 4.0, "conductivity_in_100_nm_grains_W_per_m_K": 3.0, "conductivity_by_axis_within_one_100_nm_grain_W_per_m_K": {"a": 2.6, "b": 1.6, "c": 5.0}, "frequency_below_which_heat_is_carried_in_100_nm_grains_cm-1": {"50%": 55, "90%": 431}, "percent_of_heat_by_the_lowest_three_branches_in_100_nm_grains": 53, "lattice_thermal_diffusivity_mm2_per_s": 2.0, "isochoric_heat_capacity_MJ_per_m3_K": 2.01, "heat_carriers": {"median_free_path_nm": 22, "median_speed_km_per_s": 2.1, "median_lifetime_ps": 12, "percent_of_heat_capacity_that_carries_half_the_heat": 2.1}, "heat_carriers_along_the_best_direction": {"median_speed_km_per_s": 2.1, "median_lifetime_ps": 9.3, "percent_of_heat_capacity_that_carries_half_the_heat": 1.8}, "heat_carriers_along_the_worst_direction": {"median_speed_km_per_s": 1.5, "median_lifetime_ps": 16, "percent_of_heat_capacity_that_carries_half_the_heat": 0.51}, "frequency_below_which_heat_is_carried_cm-1": {"50%": 46, "90%": 389}, "percent_of_heat_by_frequency_cm-1": {"0 to 50": 55, "50 to 100": 22, "100 to 150": 3, "150 to 200": 4, "200 to 250": 2, "250 to 300": 2, "300 to 350": 1, "350 to 400": 1, "400 to 450": 3, "450 to 500": 3, "over 500": 4}, "percent_of_heat_by_branch": {"1": 20, "2": 24, "3": 19, "4": 2, "5": 2, "6": 2, "7 to 36": 30}, "modes_that_carry_the_most_heat": [{"branch": 3, "at": "q = (1/9, 1/5, 1/9)", "equivalent_wavevectors": 8, "frequency_cm-1": 39, "speed_km_per_s": 4.0, "lifetime_ps": 22, "percent_of_heat": 2.5}, {"branch": 3, "at": "q = (1/9, 0, 1/9)", "equivalent_wavevectors": 4, "frequency_cm-1": 36, "speed_km_per_s": 4.7, "lifetime_ps": 22, "percent_of_heat": 2.0}, {"branch": 2, "at": "q = (1/9, 1/5, 1/9)", "equivalent_wavevectors": 8, "frequency_cm-1": 29, "speed_km_per_s": 3.0, "lifetime_ps": 31, "percent_of_heat": 1.9}, {"branch": 3, "at": "q = (0, 1/5, 1/9)", "equivalent_wavevectors": 4, "frequency_cm-1": 38, "speed_km_per_s": 4.6, "lifetime_ps": 22, "percent_of_heat": 1.9}, {"branch": 2, "at": "q = (2/9, 1/5, 1/9)", "equivalent_wavevectors": 8, "frequency_cm-1": 37, "speed_km_per_s": 3.4, "lifetime_ps": 22, "percent_of_heat": 1.6}, {"branch": 3, "at": "q = (0, 0, 1/9)", "equivalent_wavevectors": 2, "frequency_cm-1": 35, "speed_km_per_s": 5.1, "lifetime_ps": 23, "percent_of_heat": 1.5}, {"branch": 2, "at": "q = (1/9, 0, 1/9)", "equivalent_wavevectors": 4, "frequency_cm-1": 26, "speed_km_per_s": 3.6, "lifetime_ps": 27, "percent_of_heat": 1.5}, {"branch": 3, "at": "q = (1/9, 1/5, 0)", "equivalent_wavevectors": 4, "frequency_cm-1": 31, "speed_km_per_s": 3.8, "lifetime_ps": 26, "percent_of_heat": 1.4}], "heat_capacity_weighted_anharmonic_linewidth_percent_of_frequency": 2.2, "cubic_forces_at_classical_thermal_displacements_percent_of_harmonic": 18, "four_phonon_percent_of_heat_carrying_phonons_scattering": 13, "tunnelling_percent_of_conductivity": 4}, "structure": {"cell": {"a": 6.138, "b": 11.51, "c": 5.897}, "sites": [["Cs", "4c", 0, 0.2306, 0.25], ["Na", "4c", 0, 0.9252, 0.25], ["Hf", "4c", 0, 0.5529, 0.25], ["O", "4c", 0, 0.7179, 0.25], ["O", "8e", 0.2821, 0, 0]], "relaxed_in": "r²SCAN", "starting_structure": "a calculated one, made by putting other elements into a structure from the Materials Project or the Crystallography Open Database and relaxing it with the learned potential PET-OMat"}, "ground_state": {"method": "r²SCAN", "program": "dft", "energy_above_hull_meV_per_atom": 34, "magnetic_order": "none"}, "notes_on_the_results": {"notes": ["The conductivity would be 16% higher without four-phonon scattering, and 1% lower in the relaxation-time approximation.", "Our own correction for the longest sound waves, which phono3py's mesh samples poorly, gives 8% of the conductivity.", "The grains' walls are taken to scatter every phonon. The conductivity in grains includes 0.18 W/(m K) of tunnelling, which was calculated again with the walls' scattering added to the modes' widths. The values by axis within one grain include tunnelling.", "Tunnelling isn't calculated again for the mean values without four-phonon scattering and with one isotope of each element, but is held at 0.18 W/(m K).", "By the fitted force constants, the lowest optical mode at Γ is 43 cm⁻¹, moving the atoms mostly along a, with 61% of its kinetic energy on Cs, 18% on O (11% on O1) and 18% on Hf; and the lowest mode of the waves that double the cell, at q = (0, 0, 1/2), is 29 cm⁻¹, moving the atoms mostly along a, with 51% of its kinetic energy on Cs, 31% on Hf and 14% on O. Under 40 cm⁻¹ the fit can be off by tens of cm⁻¹, and can hide a weak instability. A mode can be low because its atoms are heavy, so these shares needn't show which atom is held most loosely.", "A separate calculation of its harmonic spectrum, by frozen waves, found no imaginary mode at its own wavevectors."]}, "run_times": {"this_property": ["Drawing of randomly displaced supercells: 2 s on 4 vCPUs (Intel Xeon).", "r²SCAN single point, 102 runs: from 12 s (36 atoms, 4 k-points) to 44 s (60 atoms, 4 k-points) on 4 vCPUs (Intel Xeon), summing to 49 min.", "r²SCAN single point, 20 runs (60 atoms): from 10 s to 25 s (both of those: 6 k-points) on 16 vCPUs (Intel Xeon), summing to 5.3 min.", "r²SCAN DFPT permittivity and Born charges with their ground state (12 atoms, 48 k-points, further k-points of its own for the field's response): 14 s on 16 vCPUs (Intel Xeon).", "phono3py and FourPhonon, phonon Boltzmann transport with three-phonon scattering and randomly sampled four-phonon processes, after a fit of force constants to given forces (12 atoms, 810 three-phonon q-points): 3.9 min on 16 vCPUs (AMD EPYC).", "Together these used 5.8 vCPU-hours."]}}